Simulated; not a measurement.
{"formula": "Cs2PdPu3O12", "space_group": "C2/m", "property": "magnetic ground state among collinear orders", "method": {"name": "r²SCAN", "program": "dft", "known_error": "On compounds of Ce, Yb and the actinides in our tests, it told rightly whether a magnet has a net moment or is an antiferromagnet in 29 of 41, and gave moments to 30 of 43 that have no magnetic order."}, "notes": ["The moments are spins alone, and a site's is that within a sphere whose radius is about 0.4 of its atom's shortest bond.", "A label such as Pu2 counts that element's sites, in the structure's order.", "The values with spin–orbit coupling rest on a further run, with no atom moved and the spins started along c. All the others leave it out. A small change in an actinide's spin doesn't show that the coupling matters little.", "A partly filled 5f shell has several states in r²SCAN, and a calculation can end in one that is up to 0.1 eV per atom above the lowest, with another gap and another ranking of the magnetic orders. An order of the 5f electrons can distort a crystal far more here than it really does: in our tests it strained a cubic one by 3.5%.", "The moments on plutonium are the spins alone, without the orbital moment, which opposes the spin and is usually as large or larger. The real moments on plutonium, and their order, may be quite different, or they may vanish.", "r²SCAN puts the filled 5f levels of plutonium too high and the empty ones too low, so the real gap may be much wider than r²SCAN's, as it was by 1.5 to 2 eV in our tests of three dioxides."], "caution": "Some of these results are doubtful; see the notes after them.", "structure": {"cell": {"a": 12.61, "b": 7.823, "c": 7.49, "beta": 121.57}, "sites": [["Cs", "4i", 0.3679, 0, 0.616], ["Pd", "2a", 0, 0, 0], ["Pu", "2c", 0, 0, 0.5], ["Pu", "4e", 0.25, 0.25, 0], ["O", "4i", 0.0612, 0, 0.3017], ["O", "4i", 0.3201, 0, 0.0759], ["O", "8j", 0.1256, 0.1795, 0.6662], ["O", "8j", 0.1266, 0.1926, 0.0623]], "relaxed_in": "r²SCAN", "starting_structure": "a calculated one from the Alexandria database"}, "values": {"magnetic_order": "ferrimagnetic", "kind_of_order_is_decided_in_this_method": false, "net_moment_μB_per_formula_unit": 4.0, "magnetisation_T": 0.15, "site_moments_μB": {"Pd": 0.41, "Pu2": 2.08, "Pu1": -1.08, "O1": 0.04, "O4": -0.08, "O2": -0.14}, "with_spin_orbit": {"sizes_of_spin_moments_μB": {"Pd": 0.42, "Pu": {"from": 0.99, "to": 1.91}}, "net_spin_moment_μB_per_formula_unit": 3.8}, "without_it_on_the_same_k_points": {"sizes_of_spin_moments_μB": {"Pd": 0.42, "Pu": {"from": 1.08, "to": 2.08}}, "net_spin_moment_μB_per_formula_unit": 4.0}}, "ground_state": {"method": "r²SCAN", "program": "dft", "energy_above_hull_meV_per_atom": 72}, "notes_on_the_results": {"notes": ["By their coarse meshes of k-points, the list's energies can be several meV off.", "The crystal's relaxation began in space group R-3m with 18 atoms in the primitive cell, and didn't keep that symmetry.", "Spins are parallel out to 3.71 Å, and opposed in all of the Pd–Pu1 pairs at 3.75 Å and in none of the Pu2–Pu2 pairs at 3.91 Å. The pairs that O bridges at over 140° are Pd–O–Pu at 3.75 Å (141°), all opposed.", "This is the lowest state found from ten collinear starts. The list's distances and energies, per Pd or Pu atom, are from rougher runs with fewer k-points, on the structure relaxed from parallel spins. The order that ends lowest has 1/3 of Pd–Pu at 3.72 Å, 2/3 of Pu–Pu at 3.90 Å and 2/3 at 6.33 Å opposed. With the two compared states relaxed and with the full k-points, this state lies 37 meV per Pd or Pu atom below parallel spins. The list leaves out further states, from +47 up.", "This order ends lower than any in the list, after a relaxation that strains the crystal by up to 1.1% and shifts atoms by up to 0.13 Å.", "This order drops a symmetry axis through the Pd ions, whose partly filled d level can then take a filling of its orbitals that parallel spins may have missed. So its difference from parallel spins may not be a coupling of the spins, and the order is in doubt."]}}